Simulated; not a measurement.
{"formula": "BiMoO4F", "space_group": "C2/m", "property": "spin–orbit splittings at the band edges", "method": {"name": "r²SCAN with spin–orbit coupling", "program": "dft", "known_error": "In our tests on 11 semiconductors with no atom heavier than tellurium, r²SCAN's split-off energies were typically 5% under the measured ones (in Carrier and Wei, arXiv:cond-mat/0403409), while its gaps are usually too narrow, and its spin splittings have had only one test against measurement (Sakano et al., arXiv:1205.3005)."}, "notes": ["The bands, and so the gap, were made self-consistent with spin–orbit coupling, with no atom moved.", "The crystal has an inversion, which with time reversal keeps every level twofold, so no band's spins are split.", "Coordinates of k are in the reciprocal axes of the conventional cell.", "The remaining notes are on the crystal's structure and ground state.", "With spin–orbit coupling a gap in r²SCAN is usually too narrow, so it needn't be nearer the real one than the gap without."], "values": {"r²SCAN_gap_without_the_coupling_eV": 3.77, "r²SCAN_gap_with_the_coupling_eV": 3.53, "valence_top_at": "near k = (0.6, 0, 0.25)", "conduction_bottom_at": "near k = (0.94, 0, −0.32)", "valence_spin_splitting_meV": 0, "valence_spin_splitting_coefficient_α_eV_Å": 0, "conduction_spin_splitting_meV": 0, "conduction_spin_splitting_coefficient_α_eV_Å": 0}, "structure": {"cell": {"a": 9.781, "b": 7.446, "c": 7.134, "beta": 107.71}, "sites": [["Bi", "4i", 0.2009, 0, 0.1305], ["Mo", "4i", 0.3493, 0, 0.7112], ["O", "4i", 0.2487, 0, 0.4589], ["O", "4i", 0.4684, 0, 0.2613], ["O", "8j", 0.1935, 0.3111, 0.1646], ["F", "4i", 0.011, 0, 0.8264]], "relaxed_in": "r²SCAN", "starting_structure": "a calculated one from the Alexandria database"}, "ground_state": {"method": "r²SCAN", "program": "dft", "energy_above_hull_meV_per_atom": 14, "magnetic_order": "none"}, "notes_on_the_results": {"notes": ["Without the coupling, neither edge is a threefold level that lies clear of the other bands, so no split-off energy is given.", "The remaining notes are on the crystal's structure and ground state.", "The crystal lies 14 meV per atom above another structure of this formula, one built by analogy with a form of YMoO₄F, in space group P2_1/c.", "Without spin–orbit coupling, a wide gap in r²SCAN of an oxide of Bi is typically within about 10% of the measured edge of absorption."]}, "run_times": {"this_property": ["r²SCAN+SOC single point with band energies (14 atoms, 45 k-points, with a search for the band edges over many further k-points): 19 s on 16 vCPUs (Intel Xeon)."]}}